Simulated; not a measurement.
{"formula": "Sr2Ir4GeSb3", "space_group": "P-4m2", "property": "Mössbauer parameters", "of": {"nucleus": "121Sb"}, "method": {"name": "r²SCAN", "program": "dft", "known_error": "In our tests its isomer shifts missed 16 measured ones by 0.5 mm/s on average, and its quadrupole couplings missed 83 measured ones of various elements, three of them Sb's, by 10% in the median."}, "notes": ["The parameters are for atoms at rest. Velocities are for the γ ray of 37.13 keV. The coupling is eQVzz, for the ground level's tabulated quadrupole moment Q of −543 mb (Stone, IAEA, INDC(NDS)-0833, 2021). A site's number counts its element's sites in the structure's order.", "The isomer shift is against InSb, from the density at the nucleus by a straight line that is fitted to the measured shifts of 16 sites. In our tests that line put InSb itself at +0.47 mm/s, and not at zero. How well it ranks similar crystals hasn't been tested.", "Spin–orbit coupling is left out, which can move the gradients at and beside Ir and Sb. In our tests it moved some heavy elements' by next to nothing, and Bi's in Bi₂Se₃ by over half."], "structure": {"cell": {"a": 4.439, "c": 10.755}, "sites": [["Sr", "2g", 0, 0.5, 0.2577], ["Ir", "1a", 0, 0, 0], ["Ir", "1b", 0.5, 0.5, 0], ["Ir", "2g", 0, 0.5, 0.6208], ["Ge", "1c", 0.5, 0.5, 0.5], ["Sb", "1d", 0, 0, 0.5], ["Sb", "2g", 0, 0.5, 0.8635]], "relaxed_in": "r²SCAN", "starting_structure": "a calculated one from the Alexandria database"}, "values": {"sites": {"Sb1": {"isomer_shift_mm_per_s": 2.26, "quadrupole_coupling_mm_per_s": 4.95, "Vzz_1e21_V_per_m2": -11.3, "asymmetry": 0, "Vzz_axis": "along c"}, "Sb2": {"isomer_shift_mm_per_s": 2.26, "quadrupole_coupling_mm_per_s": 2.92, "Vzz_1e21_V_per_m2": -6.65, "asymmetry": 0.14, "Vzz_axis": "along c (towards a neighbouring Ir)"}}, "mean_isomer_shift_mm_per_s": 2.26}, "ground_state": {"method": "r²SCAN", "program": "dft", "energy_above_hull_meV_per_atom": 44, "magnetic_order": "none"}, "notes_on_the_results": {"notes": ["By Löwdin's projections, Sb1's valence shell holds 1.44 s and 3.26 p electrons, of which the p orbital along the axis of Vzz holds 1.19 electrons, and the two across it 1.03 each on average; Sb2's valence shell holds 1.47 s and 3.36 p electrons, of which the p orbital along the axis of Vzz holds 1.13 electrons, and the two across it 1.12 each on average. These counts move charge from anions to cations, so they compare only between sites with like neighbours, and to about 0.03 electron. In our tests an imbalance of under 0.2 electron followed the gradient poorly. In a few test crystals an s electron was worth about −19 mm/s of shift, and a p electron +1."]}, "run_times": {"this_property": ["r²SCAN single point with electric field gradients (10 atoms, 1,960 k-points): 34 s on 16 vCPUs (AMD EPYC).", "r²SCAN single point with electric field gradients (10 atoms, 864 k-points): 53 s on 4 vCPUs (AMD EPYC).", "r²SCAN single point (10 atoms, 384 k-points): 41 s on 4 vCPUs (AMD EPYC).", "Together these used 15 vCPU-minutes."]}}